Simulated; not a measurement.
{"formula": "Ag2SnSe2S", "space_group": "Cmc2_1", "property": "point defect", "of": {"defect": "Al on Sn's site"}, "method": {"name": "r²SCAN+rVV10 supercell at one k-point, searched from several starting structures in PBEsol, corrected for its size, and set against HSE06's band edges", "program": "VASP 6.6.1, with our DFT code for the band edges and the permittivity, and pydefect 0.10.1 for the correction", "known_error": "Twenty-four acceptors' levels were 0.26 eV from measured ones on average, and mostly too deep; formation energies were 0.5 eV off for Schottky and Frenkel pairs, nearly all in halides, and a like calculation of neutral oxygen vacancies was 0.8 eV off."}, "notes": ["Charges from +1 to −1 were calculated, in a supercell of 48 atoms whose images lie 10.0 Å apart. There, at one mean-value k-point, away from Γ, VASP relaxed eight defect structures with PBEsol, and then, with r²SCAN+rVV10, the best at each charge that the defect held. A relaxation stops, often at its first step in the second functional, once it is predicted to gain under 4 meV more in the first or 8 meV in the second, and that gain is counted. One that runs out of steps may have up to 50 meV left. The size correction (after Kumagai and Oba) uses a static permittivity of 10.4 to 13.2 by axis, from our DFT code's perturbation theory with r²SCAN. That functional gives this crystal a direct gap of only 0.35 eV, so the permittivity is a rough one, from a coarse k-mesh that avoids the points of high symmetry.", "Only the nearest neighbours are listed, so longer bonds may be left out.", "The remaining notes are on the crystal's structure and ground state.", "r²SCAN+rVV10 puts Cu's and Ag's filled d levels too high, so such a compound's gap is typically 0.6 to 1.1 eV too narrow, and can close."], "caution": "Some of these results are doubtful; see the notes after them.", "structure": {"cell": {"a": 12.493, "b": 7.324, "c": 6.826}, "sites": [["Ag", "8b", 0.1465, 0.1598, 0], ["Sn", "4a", 0, 0.3315, 0.4779], ["Se", "8b", 0.1699, 0.178, 0.3801], ["S", "4a", 0, 0.3517, 0.8466]], "relaxed_in": "r²SCAN+rVV10", "starting_structure": "a calculated one from the Alexandria database"}, "values": {"host_band_gap_eV": 0.81, "stable_charges": [0, -1], "transition_levels": [{"charges": "0/-1", "above_valence_band_eV": 0.19, "below_conduction_band_eV": 0.62, "kind": "shallow acceptor"}], "formation_energy_with_fermi_level_at_valence_band_top_eV": {"0": 0.81, "-1": 1.0}, "formation_energy_with_fermi_level_in_mid_gap_eV": 0.6, "growth_for_these_energies": {"favours_the_defect": "most", "chemical_potentials_from_elements_at_0_K_eV": {"Al": -3.1, "Sn": -1.24}, "in_equilibrium_with": ["the phases into which the crystal would decompose, in its place", "solid SnS₂ from the Materials Project", "solid SnSe₂ from the Materials Project", "solid Ag₈SnSe₆ from the Materials Project", "solid AgSe₂ (structure by analogy)", "solid AgAlS₂ from the Materials Project"]}}, "ground_state": {"method": "r²SCAN+rVV10", "program": "our DFT code", "energy_above_hull_meV_per_atom": 39, "magnetic_order": "none"}, "notes_on_the_results": {"notes": ["Aligned by the mean electrostatic potential, HSE06's valence-band top lies 0.38 eV below r²SCAN+rVV10's, and its conduction-band bottom 0.22 eV above r²SCAN+rVV10's, whose gap is 0.21 eV with the supercell's settings. These values leave out spin–orbit coupling, which hardly changes the ground state's gap. Unless it is said below, a deep level stays put while those edges move, so its depth changes by that edge's shift.", "The level (0/−1) is shallow: no deeper state of its hole was found by a search that began in PBEsol, and a hydrogen-like model with a calculated band mass of 1.8 free-electron masses binds it by roughly 0.19 eV.", "At a charge of −1, it has 2 S at 2.30 to 2.35 Å and 2 Se at 2.33 Å, where Sn had 2 Se at 2.49 Å and 2 S at 2.49 to 2.52 Å.", "These energies put the crystal 39 meV per atom above its competing phases of other formulas, so it is taken as level with them, which narrows the chemical potentials' range or fixes them."]}, "run_times": {"this_property": ["Our DFT code, r²SCAN single point, 2 runs (12 atoms): 26 s (36 k-points) and 39 s (120 k-points) on 4 vCPUs (Intel Xeon).", "Our DFT code, r²SCAN single point with band energies (12 atoms, 72 k-points, bands at 84 k-points): 13 s on 16 vCPUs (AMD EPYC).", "Our DFT code, r²SCAN single point with band energies, 2 runs (12 atoms): 22 s (64 k-points, bands at 4 k-points) and 36 s (72 k-points, bands at 8 k-points) on 4 vCPUs.", "Our DFT code, HSE06 single point with band energies, 2 runs (12 atoms, 60 k-points): 3.0 min (bands at 1 k-point) and 5.2 min (bands at 5 k-points) on 16 vCPUs (AMD EPYC).", "Our DFT code, HSE06 single point (12 atoms, 60 k-points): 1.9 min on 16 vCPUs (AMD EPYC).", "Our DFT code, r²SCAN DFPT permittivity and Born charges with their ground state (12 atoms, 36 k-points): 4.1 min on 16 vCPUs (AMD EPYC).", "Our DFT code, r²SCAN DFPT Γ-point phonons with their ground state (12 atoms, 36 k-points): 16 min on 16 vCPUs (AMD EPYC).", "pydefect, finite-size charge corrections, 9 runs: 2 to 3 s each on 4 vCPUs (Intel Xeon), summing to 20 s.", "Its runs, timed or not, include those on the perfect crystal, and any on an element, but not those behind its hull of competing phases."]}}